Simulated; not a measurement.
{"material": "amorphous SiO₂/largely crystalline HfO₂ with an oxide layer of 75% Al and 25% Hg", "family": "dipole layers between amorphous silica and largely crystalline hafnia", "design": {"dopant": "Al", "codopant": "Hg", "share": 25}, "added_cations_1e14_per_cm2": {"Al": 5.44, "Hg": 1.81}, "method": "Learned potentials made this structure. NEP89 quenched the two films, and PET-MAD relaxed them, and then, with every mass set to 25 u, melted the middle of the stack at 5000 K, held it at 3200 K for 4.5 ps, cooled it to 1400 K in 9 ps and then to 100 K, and relaxed it. r²SCAN at 500 eV (PAW, Γ point, dipole correction) then relaxed it for up to 12 steps, towards 0.12 eV/Å. Atoms tagged 0 stayed where the potentials put them, and those tagged 2 moved as one body. The undoped stacks' and crystalline oxides' values were calculated beforehand in the DFT code, with the same PAW files. A threshold shift is the vacuum step of a blank, which is the same stack with a layer of HfO₂, less this stack's.", "check_against_measurements": "This method missed its check: for six elements, differences between mean shifts were 0.32 V off, where 0.25 was allowed and predicting no change gives 0.44. That supports a large change's direction, and not its size. The other quantities are unchecked. Measured with Al alone, in other stacks: +40 mV for each 10¹⁴/cm² (Suarez-Segovia et al., IEEE Electron Device Letters), and +0.12 V for 0.56 nm of its oxide (Zheng et al., IEEE Transactions on Electron Devices, 2022). No measured shift was compared for Hg.", "limits": "There is no silicon channel, gate metal or fixed charge, and the layer was put at the interface by hand. The potentials have no explicit long-range electrostatics. PET-MAD's energies favour large dipoles more than r²SCAN's do, so it probably exaggerates differences between layers. The slab's free faces can set its gap. The melt's height is fixed by an assumed volume for each oxide, which the added thickness mostly repeats.", "note": "This is one small glass. Its step scatters from glass to glass by 0.6 to 1.2 V, depending on the layer, so only the mean of many is a prediction. A state's shares are as the DFT code divides it among the atoms, and another division would give other shares.", "zero_of_the_shifts": "The blank only adds HfO₂ to HfO₂, which should shift nothing, yet its vacuum step lies 0.26 ± 0.05 V from that of the stack with no layer, for an unknown cause. So the zero of these shifts is unsure by about that much, and those from the blank were mostly more negative than the measured ones.", "threshold_shift_of_all_cells_V": {"mean": -0.363, "standard_error": 0.088, "cells": 101, "mean_from_the_stack_with_no_layer": -0.082}, "r2SCAN": {"vacuum_step_hafnia_less_silica_eV": -2.268, "slab_gap_eV": 2.203, "highest_filled_state_shares": {"Si": 0.02, "O": 0.95, "Hf": 0.02, "Al": 0.01, "Hg": 0.0}, "lowest_empty_state_shares": {"Si": 0.0, "O": 0.47, "Hf": 0.1, "Al": 0.0, "Hg": 0.43}, "threshold_shift_V": 0.641, "largest_force_left_eV_per_angstrom": 0.116, "dopants": {"Al": {"effective_coordination_number": 4.23, "oxygen_bond_angstrom": 1.802, "share_of_its_oxygens_on_Si": 0.25, "share_of_its_oxygens_on_Hf": 0.75}, "Hg": {"effective_coordination_number": 3.86, "oxygen_bond_angstrom": 2.278, "share_of_its_oxygens_on_Si": 0.11, "share_of_its_oxygens_on_Hf": 1.0}}, "Si_O_Si_bridges": 45, "oxygens_on_one_Si": 6, "O_O_bonds": 0}, "structure_from_the_learned_potentials": {"cell_angstrom": [10.5, 10.5, 29.0], "elements": "Si Si O O Si O O Si O Si Si Si O O O O Si Si O O O O Si O O O O O Si O Si O O O O O Si O Si O Si O O O O O O O O O Si O Si Si Si Si O Si O O O O O Si Si O O O O O O Si O O O O O O Hf O O O O O Hf O O Hf O Hf O O Hf O O O Hf Hf O Hf Hf O O Hf O O O O Hf Hf O Hf Hf Hf O O O O Hf O O O O O O O Hf O Hf Hf O O Hf O O O O Hf Hf Hf O Hf O O Al O O Al O O Al O O O Al Al O O O Hg Al Hg O", "tags": "1001111011100101110100101010010110101001110001111110100011100001001110101122122121122222211111211212222112122221212111122211111121222121212111221111111111111111111", "positions_angstrom": [[4.281, 5.064, 13.842], [10.06, 7.42, 6.457], [2.42, 7.739, 7.595], [3.364, 8.238, 10.004], [1.43, 4.766, 13.117], [0.734, 3.484, 9.57], [7.291, 6.239, 10.302], [6.4, 3.985, 7.003], [5.844, 10.391, 11.014], [3.378, 2.52, 13.207], [9.01, 1.33, 11.977], [7.18, 6.887, 6.151], [9.618, 8.591, 7.509], [3.178, 0.998, 13.526], [2.889, 2.609, 8.519], [0.28, 9.558, 9.802], [10.39, 3.836, 10.861], [7.549, 4.698, 9.803], [6.654, 5.325, 6.061], [4.134, 3.488, 14.353], [2.307, 5.9, 5.8], [6.117, 7.909, 5.42], [5.096, 3.99, 11.301], [0.992, 3.598, 6.994], [6.541, 3.727, 10.65], [8.722, 7.001, 5.591], [9.2, 7.965, 11.132], [6.251, 1.048, 8.567], [8.091, 9.01, 7.874], [6.65, 8.136, 12.038], [3.432, 8.661, 8.446], [2.358, 0.164, 10.77], [0.839, 7.961, 16.226], [0.709, 1.144, 8.441], [8.153, 1.764, 13.257], [4.889, 4.062, 7.573], [7.859, 7.114, 11.59], [2.571, 5.163, 8.274], [4.986, 8.916, 6.045], [1.371, 8.601, 11.894], [1.498, 0.045, 9.352], [10.221, 7.976, 13.681], [0.806, 8.001, 5.553], [0.138, 6.085, 7.218], [6.625, 2.439, 6.422], [4.005, 9.012, 12.303], [8.068, 1.212, 10.645], [8.286, 6.179, 12.828], [10.115, 2.481, 11.696], [9.032, 4.429, 10.297], [2.785, 9.141, 11.258], [2.778, 10.134, 8.438], [10.365, 9.063, 11.32], [1.266, 2.675, 8.328], [3.678, 4.028, 8.64], [6.469, 0.862, 6.942], [4.887, 5.799, 15.137], [5.632, 9.366, 12.28], [5.681, 9.975, 13.78], [7.447, 4.266, 8.202], [7.717, 10.283, 6.886], [4.834, 8.659, 7.651], [3.55, 8.438, 5.358], [6.936, 0.328, 9.895], [1.484, 5.181, 7.048], [7.299, 7.582, 7.636], [4.157, 4.49, 10.097], [7.715, 9.502, 9.354], [0.308, 5.163, 14.164], [5.354, 0.035, 6.018], [1.922, 3.214, 13.101], [2.321, 7.546, 5.98], [9.081, 6.255, 15.734], [9.254, 0.868, 17.658], [3.649, 4.367, 23.59], [6.094, 7.862, 23.638], [7.666, 0.545, 19.93], [6.414, 6.11, 21.826], [7.531, 0.862, 22.106], [4.933, 0.422, 19.019], [3.693, 6.106, 21.63], [9.829, 10.384, 12.194], [2.415, 7.791, 20.01], [8.948, 9.609, 21.629], [7.531, 4.361, 22.112], [8.902, 7.862, 23.587], [3.648, 0.862, 23.581], [2.282, 7.859, 22.108], [6.089, 0.857, 23.631], [9.625, 7.788, 17.133], [2.504, 0.944, 20.005], [0.091, 8.432, 18.883], [9.578, 10.011, 19.575], [9.387, 2.918, 15.615], [8.895, 0.864, 23.582], [6.336, 9.952, 17.223], [0.551, 9.282, 14.792], [10.196, 6.109, 23.215], [9.125, 6.072, 18.32], [2.282, 4.361, 22.112], [4.947, 9.608, 23.21], [6.413, 2.612, 21.824], [1.168, 9.61, 21.828], [5.292, 4.744, 16.815], [6.93, 5.707, 17.351], [6.093, 4.357, 23.642], [7.06, 2.63, 18.078], [8.941, 2.615, 21.63], [4.944, 6.108, 23.218], [2.279, 0.862, 22.11], [3.692, 2.618, 21.631], [7.232, 5.949, 19.346], [7.534, 7.859, 22.112], [2.864, 2.682, 19.067], [1.163, 6.109, 21.821], [5.366, 5.245, 19.246], [9.18, 9.309, 15.771], [7.39, 7.82, 20.058], [8.68, 2.435, 19.323], [8.9, 4.367, 23.588], [3.695, 9.607, 21.625], [1.162, 2.61, 21.82], [7.172, 1.129, 15.789], [4.819, 8.162, 19.18], [2.448, 4.529, 19.825], [10.296, 1.239, 19.889], [3.29, 9.648, 19.404], [9.83, 3.448, 17.99], [10.194, 9.609, 23.217], [3.72, 6.298, 19.434], [0.844, 7.858, 23.638], [0.838, 0.862, 23.639], [4.944, 2.61, 23.217], [3.658, 6.025, 17.42], [0.842, 4.358, 23.638], [7.905, 4.265, 20.055], [3.651, 7.86, 23.58], [6.438, 9.456, 19.153], [10.193, 2.61, 23.215], [8.607, 4.542, 16.665], [4.356, 3.063, 17.745], [5.672, 1.395, 17.238], [6.418, 9.608, 21.818], [8.941, 6.112, 21.629], [9.572, 6.394, 13.979], [0.745, 4.962, 11.652], [2.802, 5.631, 13.436], [8.077, 10.344, 16.674], [6.934, 3.815, 15.6], [2.52, 9.85, 17.678], [10.433, 1.988, 16.812], [1.728, 2.139, 17.519], [0.797, 0.719, 15.706], [8.286, 9.096, 18.137], [2.369, 0.67, 16.544], [7.866, 2.399, 14.827], [4.076, 0.861, 15.991], [5.194, 5.091, 12.503], [2.757, 9.263, 14.922], [0.232, 6.272, 19.748], [4.103, 10.369, 14.431], [3.229, 7.618, 16.112], [4.36, 2.683, 11.913]]}, "structure_after_r2SCAN": {"cell_angstrom": [10.5, 10.5, 29.0], "elements": "Si Si O O Si O O Si O Si Si Si O O O O Si Si O O O O Si O O O O O Si O Si O O O O O Si O Si O Si O O O O O O O O O Si O Si Si Si Si O Si O O O O O Si Si O O O O O O Si O O O O O O Hf O O O O O Hf O O Hf O Hf O O Hf O O O Hf Hf O Hf Hf O O Hf O O O O Hf Hf O Hf Hf Hf O O O O Hf O O O O O O O Hf O Hf Hf O O Hf O O O O Hf Hf Hf O Hf O O Al O O Al O O Al O O O Al Al O O O Hg Al Hg O", "tags": "1001111011100101110100101010010110101001110001111110100011100001001110101122122121122222211111211212222112122221212111122211111121222121212111221111111111111111111", "positions_angstrom": [[4.272, 4.852, 13.902], [10.06, 7.42, 6.457], [2.42, 7.739, 7.595], [3.333, 8.247, 10.012], [1.434, 4.531, 13.148], [0.743, 3.466, 9.583], [7.322, 6.198, 10.28], [6.4, 3.985, 7.003], [5.862, 10.325, 10.999], [3.44, 2.314, 13.171], [8.988, 1.267, 11.937], [7.18, 6.887, 6.151], [9.618, 8.591, 7.509], [3.238, 0.802, 13.535], [2.889, 2.609, 8.519], [0.326, 9.499, 9.782], [10.39, 3.775, 10.876], [7.557, 4.654, 9.804], [6.654, 5.325, 6.061], [4.153, 3.262, 14.356], [2.307, 5.9, 5.8], [6.117, 7.909, 5.42], [5.087, 3.884, 11.301], [0.992, 3.598, 6.994], [6.537, 3.692, 10.642], [8.722, 7.001, 5.591], [9.252, 7.873, 11.155], [6.251, 1.048, 8.567], [8.091, 9.01, 7.874], [6.685, 8.045, 12.005], [3.432, 8.661, 8.446], [2.354, 0.172, 10.771], [0.973, 7.539, 16.213], [0.709, 1.144, 8.441], [8.112, 1.63, 13.22], [4.889, 4.062, 7.573], [7.9, 7.022, 11.588], [2.571, 5.163, 8.274], [4.986, 8.916, 6.045], [1.366, 8.66, 11.974], [1.504, 0.042, 9.344], [10.362, 7.556, 13.699], [0.806, 8.001, 5.553], [0.138, 6.085, 7.218], [6.625, 2.439, 6.422], [4.027, 8.97, 12.299], [8.056, 1.221, 10.602], [8.273, 6.037, 12.808], [10.106, 2.414, 11.701], [9.031, 4.363, 10.315], [2.785, 9.155, 11.275], [2.778, 10.134, 8.438], [10.368, 9.026, 11.284], [1.266, 2.675, 8.328], [3.678, 4.028, 8.64], [6.469, 0.862, 6.942], [4.965, 5.519, 15.193], [5.678, 9.277, 12.244], [5.762, 9.836, 13.755], [7.447, 4.266, 8.202], [7.717, 10.283, 6.886], [4.834, 8.659, 7.651], [3.55, 8.438, 5.358], [6.935, 0.31, 9.879], [1.484, 5.181, 7.048], [7.299, 7.582, 7.636], [4.129, 4.417, 10.126], [7.736, 9.49, 9.36], [0.235, 4.744, 14.172], [5.354, 0.035, 6.018], [1.997, 3.016, 12.993], [2.321, 7.546, 5.98], [9.095, 5.872, 15.746], [9.386, 0.421, 17.686], [3.828, 3.923, 23.616], [6.274, 7.417, 23.664], [7.822, 0.088, 19.962], [6.594, 5.665, 21.852], [7.71, 0.417, 22.132], [5.085, -0.004, 19.028], [3.873, 5.662, 21.656], [9.761, 10.308, 12.128], [2.564, 7.366, 20.039], [9.127, 9.165, 21.655], [7.711, 3.916, 22.138], [9.081, 7.418, 23.613], [3.827, 0.418, 23.607], [2.462, 7.414, 22.134], [6.269, 0.413, 23.657], [9.751, 7.359, 17.109], [2.668, 0.506, 20.034], [0.21, 7.954, 18.895], [9.717, 9.56, 19.573], [9.439, 2.5, 15.65], [9.075, 0.419, 23.608], [6.472, 9.543, 17.231], [0.682, 8.875, 14.774], [10.375, 5.665, 23.241], [9.279, 5.619, 18.322], [2.462, 3.916, 22.138], [5.127, 9.163, 23.236], [6.592, 2.167, 21.85], [1.347, 9.166, 21.854], [5.38, 4.365, 16.82], [7.041, 5.267, 17.397], [6.273, 3.912, 23.668], [7.22, 2.168, 18.126], [9.121, 2.17, 21.656], [5.124, 5.664, 23.244], [2.459, 0.417, 22.136], [3.872, 2.173, 21.657], [7.39, 5.515, 19.377], [7.714, 7.415, 22.137], [3.004, 2.242, 19.071], [1.343, 5.665, 21.847], [5.51, 4.838, 19.289], [9.319, 8.896, 15.766], [7.559, 7.392, 20.082], [8.831, 1.992, 19.344], [9.079, 3.923, 23.614], [3.875, 9.163, 21.651], [1.342, 2.166, 21.846], [7.313, 0.7, 15.795], [4.973, 7.735, 19.203], [2.596, 4.077, 19.85], [10.446, 0.776, 19.914], [3.444, 9.223, 19.421], [9.965, 3.012, 18.004], [10.374, 9.164, 23.243], [3.865, 5.871, 19.45], [1.024, 7.413, 23.664], [1.018, 0.417, 23.665], [5.124, 2.166, 23.242], [3.738, 5.63, 17.458], [1.022, 3.913, 23.664], [8.062, 3.827, 20.078], [3.831, 7.416, 23.606], [6.584, 9.024, 19.153], [10.373, 2.166, 23.24], [8.711, 4.127, 16.706], [4.5, 2.667, 17.764], [5.813, 0.987, 17.239], [6.598, 9.164, 21.844], [9.121, 5.667, 21.655], [9.564, 6.049, 13.979], [0.767, 4.868, 11.698], [2.759, 5.419, 13.611], [8.209, 9.912, 16.681], [6.95, 3.38, 15.678], [2.674, 9.436, 17.697], [10.54, 1.568, 16.828], [1.849, 1.697, 17.55], [0.892, 0.318, 15.723], [8.411, 8.642, 18.123], [2.482, 0.233, 16.532], [7.905, 2.03, 14.859], [4.188, 0.518, 16.003], [5.127, 4.954, 12.532], [2.866, 8.992, 14.961], [0.389, 5.818, 19.764], [4.163, 10.126, 14.387], [3.345, 7.291, 16.16], [4.439, 2.518, 11.893]]}, "run_times": ["melt and quench of 2 cells with the learned potential PET-MAD, 64 runs (163 atoms): 2,232 to 5,127 s each on 4 vCPUs (AMD EPYC, Intel Xeon).", "r²SCAN relaxation, 123 runs (163 atoms): 96 to 1,731 s each on 16 vCPUs (AMD EPYC, Intel Xeon).", "HSE06 single point, 3 runs (163 atoms): 412 to 767 s each on 16 vCPUs (AMD EPYC, Intel Xeon)."]}